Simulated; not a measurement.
{"formula": "Sc2ZrZn2", "space_group": "Cmcm", "property": "electric field gradients and quadrupole couplings", "method": {"name": "r²SCAN", "program": "dft", "known_error": "In our tests on 74 crystals, none a known magnet or with a U, 83 quadrupole couplings lay typically 10% from the measured ones, but small ones can be far off, and in four salts with nearly degenerate d orbitals Fe's Mössbauer splittings were mostly 1.6 to 3 times too large."}, "notes": ["The gradients are for atoms at rest. Vzz is the tensor's principal value of largest size. A coupling is the size of eQVzz/h, for the isotope's tabulated quadrupole moment Q (Stone, IAEA, INDC(NDS)-0833, 2021). A site's number counts its element's sites in the structure's order.", "The gradients are those of the magnetic state, whose order, uneven filling of the orbitals or slight distortion can give a site a gradient or an asymmetry that the structure's symmetry forbids. Where it makes a site's atoms differ, the largest is given. An NQR line leaves out the hyperfine field of that order, which would split it."], "caution": "Some of these results are doubtful; see the notes after them.", "structure": {"cell": {"a": 3.337, "b": 24.52, "c": 4.764}, "sites": [["Sc", "4c", 0, 0.0466, 0.25], ["Sc", "4c", 0, 0.2353, 0.25], ["Zr", "4c", 0, 0.8531, 0.25], ["Zn", "4c", 0, 0.4506, 0.25], ["Zn", "4c", 0, 0.6417, 0.25]], "relaxed_in": "r²SCAN", "starting_structure": "a calculated one from the Alexandria database"}, "values": {"sites": {"Sc1": {"Vzz_1e21_V_per_m2": -0.51, "asymmetry": 0.66, "Vzz_axis": "along b", "isotope": "45Sc", "quadrupole_coupling_size_MHz": 2.73, "highest_NQR_line_MHz": 0.559}, "Sc2": {"Vzz_1e21_V_per_m2": 3.46, "asymmetry": 0.44, "Vzz_axis": "along c", "isotope": "45Sc", "quadrupole_coupling_size_MHz": 18.4, "highest_NQR_line_MHz": 3.87}, "Zr": {"Vzz_1e21_V_per_m2": 3.45, "asymmetry": 0.44, "isotope": "91Zr", "quadrupole_coupling_size_MHz": 14.7, "highest_NQR_line_MHz": 4.25}, "Zn1": {"Vzz_1e21_V_per_m2": -1.05, "asymmetry": 0.15, "isotope": "67Zn", "quadrupole_coupling_size_MHz": 3.09, "highest_NQR_line_MHz": 0.923}, "Zn2": {"Vzz_1e21_V_per_m2": 1.8, "asymmetry": 0.61, "isotope": "67Zn", "quadrupole_coupling_size_MHz": 5.31, "highest_NQR_line_MHz": 1.5}}}, "ground_state": {"method": "r²SCAN", "program": "dft", "energy_above_hull_meV_per_atom": 53, "magnetic_order": "ferromagnetic", "kind_of_order_is_decided_in_this_method": false}, "notes_on_the_results": {"notes": ["At Zr, Zn1 and Zn2, a coarser mesh of k-points may change the gradient by up to a quarter, or by 0.04 × 10²¹ V/m² where it is small.", "The remaining notes are on the crystal's structure and ground state.", "The magnetic order is undecided, since the lowest states are too close to rank with confidence. DFT often gives a metal weak moments that the real one lacks, so this one's may not be real."]}, "run_times": {"this_property": ["r²SCAN single point with electric field gradients, 2 runs (10 atoms, spin-polarised): 66 s (1,120 k-points) and 1.8 min (2,250 k-points) on 16 vCPUs (AMD EPYC)."]}}